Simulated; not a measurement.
{"series": "Core levels after adsorption of Ru(dmbd)(CO)3 on hydroxylated crystalline oxides", "what_changes": "the oxide", "about": "These values are gathered from the members' own records, and the series may have further members that aren't given here. A pair of members is compared in the methods that have both. The methods disagree on it if two put it in opposite orders, each by more than any stated margin, and it's otherwise too close to tell if one is within that margin. Signs are counted likewise. A percentage is null where the mean size is within the margin. Agreement between methods doesn't show that they're right.", "quantities": [{"quantity": "Ru 3d5/2 binding energy from the clean face's vacuum level, in eV", "methods_and_checks": ["Plane-wave PAW DFT in VASP 6.6.1, as the difference of total energies with and without a core hole, corrected on a surface for the hole's periodic images. Each functional takes the same structure, which r²SCAN+rVV10 in our DFT code relaxed, mostly from a learned potential's proposal. Each element's binding energies are tied to one measured line, so the functionals' agreement on their size shows little, and it's their changes between members that test them. The runs have a frozen core, and on our test molecules r²SCAN's 2p shifts of Al, Si, P and S were on average 6 to 7% larger than all-electron PySCF's, by up to 0.6 eV, and some metals' were off by as large a share or more. A small shift whose initial- and final-state parts nearly cancel can be off by a larger one. A member with unlike atoms of an element gives the sort that its note names. Unless the quantity names an element, that atom can be of another element from one member to the next, as the one that binds comes first. Outside metals each face has its own zero, its vacuum level, so a change of binding energy between faces includes that of their potentials, and spectra wouldn't show it as it stands. Members can differ in their site and coverage, and their own records have the known errors."], "members": [{"member": "hydroxylated α-Al₂O₃(0001), with 15.3 bridging OH per nm²", "note": "3d5/2 of Ru in Ru(dmbd)(CO)3 (which has no bond to the surface), bonded to 7 C; its sort is unchecked against measurements", "r²SCAN": 286.13, "HSE06": 286.02, "PBEsol": 285.92}, {"member": "hydroxylated monoclinic HfO₂(-111), with 2.3 terminal OH and 2.3 bridging OH per nm²", "note": "3d5/2 of Ru in Ru(dmbd)(CO)3, bonded to 7 C; its sort is unchecked against measurements", "r²SCAN": 287.48, "HSE06": 287.33, "PBEsol": 287.22}], "agreement": {"margin": 0.1, "all methods": {"on_each_member's_sign": {"agree": 2, "disagree": 0}, "on_each_pair's_order": {"agree": 1, "disagree": 0}}, "HSE06 against r²SCAN": {"on_each_member's_sign": {"agree": 2, "disagree": 0}, "on_each_pair's_order": {"agree": 1, "disagree": 0}, "mean_difference": -0.13, "mean_absolute_difference_as_percent_of_the_mean_size": 0.0, "mean_absolute_difference_in_changes_between_members_as_percent_of_their_mean_size": 3.0}, "PBEsol against r²SCAN": {"on_each_member's_sign": {"agree": 2, "disagree": 0}, "on_each_pair's_order": {"agree": 1, "disagree": 0}, "mean_difference": -0.235, "mean_absolute_difference_as_percent_of_the_mean_size": 0.1, "mean_absolute_difference_in_changes_between_members_as_percent_of_their_mean_size": 3.7}}}, {"quantity": "shift from free Ru(dmbd)(CO)3's Ru bonded to 7 C, in eV", "methods_and_checks": ["Plane-wave PAW DFT in VASP 6.6.1, as the difference of total energies with and without a core hole, corrected on a surface for the hole's periodic images. Each functional takes the same structure, which r²SCAN+rVV10 in our DFT code relaxed, mostly from a learned potential's proposal. Each element's binding energies are tied to one measured line, so the functionals' agreement on their size shows little, and it's their changes between members that test them. The runs have a frozen core, and on our test molecules r²SCAN's 2p shifts of Al, Si, P and S were on average 6 to 7% larger than all-electron PySCF's, by up to 0.6 eV, and some metals' were off by as large a share or more. A small shift whose initial- and final-state parts nearly cancel can be off by a larger one. A member with unlike atoms of an element gives the sort that its note names. Unless the quantity names an element, that atom can be of another element from one member to the next, as the one that binds comes first. Outside metals each face has its own zero, its vacuum level, so a change of binding energy between faces includes that of their potentials, and spectra wouldn't show it as it stands. Members can differ in their site and coverage, and their own records have the known errors."], "members": [{"member": "hydroxylated α-Al₂O₃(0001), with 15.3 bridging OH per nm²", "note": "3d5/2 of Ru in Ru(dmbd)(CO)3 (which has no bond to the surface), bonded to 7 C; counted from free Ru(dmbd)(CO)3's Ru bonded to 7 C; its sort is unchecked against measurements", "r²SCAN": -1.28, "HSE06": -1.24, "PBEsol": -1.3}, {"member": "hydroxylated monoclinic HfO₂(-111), with 2.3 terminal OH and 2.3 bridging OH per nm²", "note": "3d5/2 of Ru in Ru(dmbd)(CO)3, bonded to 7 C; counted from free Ru(dmbd)(CO)3's Ru bonded to 7 C; its sort is unchecked against measurements", "r²SCAN": 0.08, "HSE06": 0.07, "PBEsol": 0.0}], "agreement": {"margin": 0.1, "all methods": {"on_each_member's_sign": {"agree": 1, "disagree": 0, "too_close_to_tell": 1}, "on_each_pair's_order": {"agree": 1, "disagree": 0}}, "HSE06 against r²SCAN": {"on_each_member's_sign": {"agree": 1, "disagree": 0, "too_close_to_tell": 1}, "on_each_pair's_order": {"agree": 1, "disagree": 0}, "mean_difference": 0.015, "mean_absolute_difference_as_percent_of_the_mean_size": 3.7, "mean_absolute_difference_in_changes_between_members_as_percent_of_their_mean_size": 3.7}, "PBEsol against r²SCAN": {"on_each_member's_sign": {"agree": 1, "disagree": 0, "too_close_to_tell": 1}, "on_each_pair's_order": {"agree": 1, "disagree": 0}, "mean_difference": -0.05, "mean_absolute_difference_as_percent_of_the_mean_size": 7.4, "mean_absolute_difference_in_changes_between_members_as_percent_of_their_mean_size": 4.4}}}, {"quantity": "O 1s binding energy from the clean face's vacuum level, in eV", "methods_and_checks": ["Plane-wave PAW DFT in VASP 6.6.1, as the difference of total energies with and without a core hole, corrected on a surface for the hole's periodic images. Each functional takes the same structure, which r²SCAN+rVV10 in our DFT code relaxed, mostly from a learned potential's proposal. Each element's binding energies are tied to one measured line, so the functionals' agreement on their size shows little, and it's their changes between members that test them. The runs have a frozen core, and on our test molecules r²SCAN's 2p shifts of Al, Si, P and S were on average 6 to 7% larger than all-electron PySCF's, by up to 0.6 eV, and some metals' were off by as large a share or more. A small shift whose initial- and final-state parts nearly cancel can be off by a larger one. A member with unlike atoms of an element gives the sort that its note names. Unless the quantity names an element, that atom can be of another element from one member to the next, as the one that binds comes first. Outside metals each face has its own zero, its vacuum level, so a change of binding energy between faces includes that of their potentials, and spectra wouldn't show it as it stands. Members can differ in their site and coverage, and their own records have the known errors."], "members": [{"member": "hydroxylated α-Al₂O₃(0001), with 15.3 bridging OH per nm²", "note": "1s of O in Ru(dmbd)(CO)3 (which has no bond to the surface), bonded to C; its sort is unchecked against measurements", "r²SCAN": 537.97, "HSE06": 538.07, "PBEsol": 537.96}, {"member": "hydroxylated monoclinic HfO₂(-111), with 2.3 terminal OH and 2.3 bridging OH per nm²", "note": "1s of O in Ru(dmbd)(CO)3, bonded to C, and to Hf of the surface; its sort is unchecked against measurements", "r²SCAN": 539.19, "HSE06": 539.23, "PBEsol": 539.13}], "agreement": {"margin": 0.1, "all methods": {"on_each_member's_sign": {"agree": 2, "disagree": 0}, "on_each_pair's_order": {"agree": 1, "disagree": 0}}, "HSE06 against r²SCAN": {"on_each_member's_sign": {"agree": 2, "disagree": 0}, "on_each_pair's_order": {"agree": 1, "disagree": 0}, "mean_difference": 0.07, "mean_absolute_difference_as_percent_of_the_mean_size": 0.0, "mean_absolute_difference_in_changes_between_members_as_percent_of_their_mean_size": 4.9}, "PBEsol against r²SCAN": {"on_each_member's_sign": {"agree": 2, "disagree": 0}, "on_each_pair's_order": {"agree": 1, "disagree": 0}, "mean_difference": -0.035, "mean_absolute_difference_as_percent_of_the_mean_size": 0.0, "mean_absolute_difference_in_changes_between_members_as_percent_of_their_mean_size": 4.1}}}, {"quantity": "shift from free Ru(dmbd)(CO)3's O bonded to C, in eV", "methods_and_checks": ["Plane-wave PAW DFT in VASP 6.6.1, as the difference of total energies with and without a core hole, corrected on a surface for the hole's periodic images. Each functional takes the same structure, which r²SCAN+rVV10 in our DFT code relaxed, mostly from a learned potential's proposal. Each element's binding energies are tied to one measured line, so the functionals' agreement on their size shows little, and it's their changes between members that test them. The runs have a frozen core, and on our test molecules r²SCAN's 2p shifts of Al, Si, P and S were on average 6 to 7% larger than all-electron PySCF's, by up to 0.6 eV, and some metals' were off by as large a share or more. A small shift whose initial- and final-state parts nearly cancel can be off by a larger one. A member with unlike atoms of an element gives the sort that its note names. Unless the quantity names an element, that atom can be of another element from one member to the next, as the one that binds comes first. Outside metals each face has its own zero, its vacuum level, so a change of binding energy between faces includes that of their potentials, and spectra wouldn't show it as it stands. Members can differ in their site and coverage, and their own records have the known errors."], "members": [{"member": "hydroxylated α-Al₂O₃(0001), with 15.3 bridging OH per nm²", "note": "1s of O in Ru(dmbd)(CO)3 (which has no bond to the surface), bonded to C; counted from free Ru(dmbd)(CO)3's O bonded to C; its sort is unchecked against measurements", "r²SCAN": -1.2, "HSE06": -1.16, "PBEsol": -1.22}, {"member": "hydroxylated monoclinic HfO₂(-111), with 2.3 terminal OH and 2.3 bridging OH per nm²", "note": "1s of O in Ru(dmbd)(CO)3, bonded to C, and to Hf of the surface; counted from free Ru(dmbd)(CO)3's O bonded to C; its sort is unchecked against measurements", "HSE06": -0.01, "PBEsol": -0.06}]}, {"quantity": "C 1s binding energy from the clean face's vacuum level, in eV", "methods_and_checks": ["Plane-wave PAW DFT in VASP 6.6.1, as the difference of total energies with and without a core hole, corrected on a surface for the hole's periodic images. Each functional takes the same structure, which r²SCAN+rVV10 in our DFT code relaxed, mostly from a learned potential's proposal. Each element's binding energies are tied to one measured line, so the functionals' agreement on their size shows little, and it's their changes between members that test them. The runs have a frozen core, and on our test molecules r²SCAN's 2p shifts of Al, Si, P and S were on average 6 to 7% larger than all-electron PySCF's, by up to 0.6 eV, and some metals' were off by as large a share or more. A small shift whose initial- and final-state parts nearly cancel can be off by a larger one. A member with unlike atoms of an element gives the sort that its note names. Unless the quantity names an element, that atom can be of another element from one member to the next, as the one that binds comes first. Outside metals each face has its own zero, its vacuum level, so a change of binding energy between faces includes that of their potentials, and spectra wouldn't show it as it stands. Members can differ in their site and coverage, and their own records have the known errors."], "members": [{"member": "hydroxylated α-Al₂O₃(0001), with 15.3 bridging OH per nm²", "note": "1s of C in Ru(dmbd)(CO)3 (which has no bond to the surface), bonded to 2 H, C and Ru; its sort is unchecked against measurements", "r²SCAN": 288.5, "HSE06": 288.53, "PBEsol": 288.61}, {"member": "hydroxylated monoclinic HfO₂(-111), with 2.3 terminal OH and 2.3 bridging OH per nm²", "note": "1s of C in Ru(dmbd)(CO)3, bonded to O and Ru; its own record has a doubt; its sort is unchecked against measurements. Its energy was slow to settle, probably as electrons drifted into a level that the hole pulls down, so every functional's value may include some or all of that transfer.", "HSE06": 293.43, "PBEsol": 292.89}]}, {"quantity": "shift from free Ru(dmbd)(CO)3's C bonded to 2 H, C and Ru, in eV", "methods_and_checks": ["Plane-wave PAW DFT in VASP 6.6.1, as the difference of total energies with and without a core hole, corrected on a surface for the hole's periodic images. Each functional takes the same structure, which r²SCAN+rVV10 in our DFT code relaxed, mostly from a learned potential's proposal. Each element's binding energies are tied to one measured line, so the functionals' agreement on their size shows little, and it's their changes between members that test them. The runs have a frozen core, and on our test molecules r²SCAN's 2p shifts of Al, Si, P and S were on average 6 to 7% larger than all-electron PySCF's, by up to 0.6 eV, and some metals' were off by as large a share or more. A small shift whose initial- and final-state parts nearly cancel can be off by a larger one. A member with unlike atoms of an element gives the sort that its note names. Unless the quantity names an element, that atom can be of another element from one member to the next, as the one that binds comes first. Outside metals each face has its own zero, its vacuum level, so a change of binding energy between faces includes that of their potentials, and spectra wouldn't show it as it stands. Members can differ in their site and coverage, and their own records have the known errors."], "members": [{"member": "hydroxylated α-Al₂O₃(0001), with 15.3 bridging OH per nm²", "note": "1s of C in Ru(dmbd)(CO)3 (which has no bond to the surface), bonded to 2 H, C and Ru; counted from free Ru(dmbd)(CO)3's C bonded to 2 H, C and Ru; its sort is unchecked against measurements", "r²SCAN": -1.32, "HSE06": -1.29, "PBEsol": -1.35}, {"member": "hydroxylated monoclinic HfO₂(-111), with 2.3 terminal OH and 2.3 bridging OH per nm²", "note": "1s of C in Ru(dmbd)(CO)3, bonded to 2 H, C and Ru; counted from free Ru(dmbd)(CO)3's C bonded to 2 H, C and Ru; its sort is unchecked against measurements", "r²SCAN": -0.01, "HSE06": -0.01, "PBEsol": -0.09}], "agreement": {"margin": 0.1, "all methods": {"on_each_member's_sign": {"agree": 1, "disagree": 0, "too_close_to_tell": 1}, "on_each_pair's_order": {"agree": 1, "disagree": 0}}, "HSE06 against r²SCAN": {"on_each_member's_sign": {"agree": 1, "disagree": 0, "too_close_to_tell": 1}, "on_each_pair's_order": {"agree": 1, "disagree": 0}, "mean_difference": 0.015, "mean_absolute_difference_as_percent_of_the_mean_size": 2.3, "mean_absolute_difference_in_changes_between_members_as_percent_of_their_mean_size": 2.3}, "PBEsol against r²SCAN": {"on_each_member's_sign": {"agree": 1, "disagree": 0, "too_close_to_tell": 1}, "on_each_pair's_order": {"agree": 1, "disagree": 0}, "mean_difference": -0.055, "mean_absolute_difference_as_percent_of_the_mean_size": 8.3, "mean_absolute_difference_in_changes_between_members_as_percent_of_their_mean_size": 3.8}}}, {"quantity": "shift from free Ru(dmbd)(CO)3's C bonded to 3 C and Ru, in eV", "methods_and_checks": ["Plane-wave PAW DFT in VASP 6.6.1, as the difference of total energies with and without a core hole, corrected on a surface for the hole's periodic images. Each functional takes the same structure, which r²SCAN+rVV10 in our DFT code relaxed, mostly from a learned potential's proposal. Each element's binding energies are tied to one measured line, so the functionals' agreement on their size shows little, and it's their changes between members that test them. The runs have a frozen core, and on our test molecules r²SCAN's 2p shifts of Al, Si, P and S were on average 6 to 7% larger than all-electron PySCF's, by up to 0.6 eV, and some metals' were off by as large a share or more. A small shift whose initial- and final-state parts nearly cancel can be off by a larger one. A member with unlike atoms of an element gives the sort that its note names. Unless the quantity names an element, that atom can be of another element from one member to the next, as the one that binds comes first. Outside metals each face has its own zero, its vacuum level, so a change of binding energy between faces includes that of their potentials, and spectra wouldn't show it as it stands. Members can differ in their site and coverage, and their own records have the known errors."], "members": [{"member": "hydroxylated α-Al₂O₃(0001), with 15.3 bridging OH per nm²", "note": "1s of C in Ru(dmbd)(CO)3 (which has no bond to the surface), bonded to 3 C and Ru; counted from free Ru(dmbd)(CO)3's C bonded to 3 C and Ru; its sort is unchecked against measurements", "r²SCAN": -1.34, "HSE06": -1.31, "PBEsol": -1.37}, {"member": "hydroxylated monoclinic HfO₂(-111), with 2.3 terminal OH and 2.3 bridging OH per nm²", "note": "1s of C in Ru(dmbd)(CO)3, bonded to 3 C and Ru; counted from free Ru(dmbd)(CO)3's C bonded to 3 C and Ru; its sort is unchecked against measurements", "r²SCAN": -0.13, "HSE06": -0.13, "PBEsol": -0.2}], "agreement": {"margin": 0.1, "all methods": {"on_each_member's_sign": {"agree": 2, "disagree": 0}, "on_each_pair's_order": {"agree": 1, "disagree": 0}}, "HSE06 against r²SCAN": {"on_each_member's_sign": {"agree": 2, "disagree": 0}, "on_each_pair's_order": {"agree": 1, "disagree": 0}, "mean_difference": 0.015, "mean_absolute_difference_as_percent_of_the_mean_size": 2.0, "mean_absolute_difference_in_changes_between_members_as_percent_of_their_mean_size": 2.5}, "PBEsol against r²SCAN": {"on_each_member's_sign": {"agree": 2, "disagree": 0}, "on_each_pair's_order": {"agree": 1, "disagree": 0}, "mean_difference": -0.05, "mean_absolute_difference_as_percent_of_the_mean_size": 6.8, "mean_absolute_difference_in_changes_between_members_as_percent_of_their_mean_size": 3.3}}}, {"quantity": "shift from free Ru(dmbd)(CO)3's C bonded to O and Ru, in eV", "methods_and_checks": ["Plane-wave PAW DFT in VASP 6.6.1, as the difference of total energies with and without a core hole, corrected on a surface for the hole's periodic images. Each functional takes the same structure, which r²SCAN+rVV10 in our DFT code relaxed, mostly from a learned potential's proposal. Each element's binding energies are tied to one measured line, so the functionals' agreement on their size shows little, and it's their changes between members that test them. The runs have a frozen core, and on our test molecules r²SCAN's 2p shifts of Al, Si, P and S were on average 6 to 7% larger than all-electron PySCF's, by up to 0.6 eV, and some metals' were off by as large a share or more. A small shift whose initial- and final-state parts nearly cancel can be off by a larger one. A member with unlike atoms of an element gives the sort that its note names. Unless the quantity names an element, that atom can be of another element from one member to the next, as the one that binds comes first. Outside metals each face has its own zero, its vacuum level, so a change of binding energy between faces includes that of their potentials, and spectra wouldn't show it as it stands. Members can differ in their site and coverage, and their own records have the known errors."], "members": [{"member": "hydroxylated α-Al₂O₃(0001), with 15.3 bridging OH per nm²", "note": "1s of C in Ru(dmbd)(CO)3 (which has no bond to the surface), bonded to O and Ru; counted from free Ru(dmbd)(CO)3's C bonded to O and Ru; its sort is unchecked against measurements", "r²SCAN": -1.25, "HSE06": -1.21, "PBEsol": -1.27}, {"member": "hydroxylated monoclinic HfO₂(-111), with 2.3 terminal OH and 2.3 bridging OH per nm²", "note": "1s of C in Ru(dmbd)(CO)3, bonded to O and Ru; counted from free Ru(dmbd)(CO)3's C bonded to O and Ru; its own record has a doubt; its sort is unchecked against measurements. Its energy was slow to settle, probably as electrons drifted into a level that the hole pulls down, so every functional's value may include some or all of that transfer.", "HSE06": -0.01, "PBEsol": -0.11}]}, {"quantity": "shift from free Ru(dmbd)(CO)3's C bonded to 3 H and C, in eV", "methods_and_checks": ["Plane-wave PAW DFT in VASP 6.6.1, as the difference of total energies with and without a core hole, corrected on a surface for the hole's periodic images. Each functional takes the same structure, which r²SCAN+rVV10 in our DFT code relaxed, mostly from a learned potential's proposal. Each element's binding energies are tied to one measured line, so the functionals' agreement on their size shows little, and it's their changes between members that test them. The runs have a frozen core, and on our test molecules r²SCAN's 2p shifts of Al, Si, P and S were on average 6 to 7% larger than all-electron PySCF's, by up to 0.6 eV, and some metals' were off by as large a share or more. A small shift whose initial- and final-state parts nearly cancel can be off by a larger one. A member with unlike atoms of an element gives the sort that its note names. Unless the quantity names an element, that atom can be of another element from one member to the next, as the one that binds comes first. Outside metals each face has its own zero, its vacuum level, so a change of binding energy between faces includes that of their potentials, and spectra wouldn't show it as it stands. Members can differ in their site and coverage, and their own records have the known errors."], "members": [{"member": "hydroxylated α-Al₂O₃(0001), with 15.3 bridging OH per nm²", "note": "1s of C in Ru(dmbd)(CO)3 (which has no bond to the surface), bonded to 3 H and C; counted from free Ru(dmbd)(CO)3's C bonded to 3 H and C; its sort is unchecked against measurements", "r²SCAN": -1.67, "HSE06": -1.64, "PBEsol": -1.7}, {"member": "hydroxylated monoclinic HfO₂(-111), with 2.3 terminal OH and 2.3 bridging OH per nm²", "note": "1s of C in Ru(dmbd)(CO)3, bonded to 3 H and C; counted from free Ru(dmbd)(CO)3's C bonded to 3 H and C; its sort is unchecked against measurements", "r²SCAN": -0.63, "HSE06": -0.62, "PBEsol": -0.7}], "agreement": {"margin": 0.1, "all methods": {"on_each_member's_sign": {"agree": 2, "disagree": 0}, "on_each_pair's_order": {"agree": 1, "disagree": 0}}, "HSE06 against r²SCAN": {"on_each_member's_sign": {"agree": 2, "disagree": 0}, "on_each_pair's_order": {"agree": 1, "disagree": 0}, "mean_absolute_difference_as_percent_of_the_mean_size": 1.7, "mean_absolute_difference_in_changes_between_members_as_percent_of_their_mean_size": 1.9}, "PBEsol against r²SCAN": {"on_each_member's_sign": {"agree": 2, "disagree": 0}, "on_each_pair's_order": {"agree": 1, "disagree": 0}, "mean_difference": -0.05, "mean_absolute_difference_as_percent_of_the_mean_size": 4.3, "mean_absolute_difference_in_changes_between_members_as_percent_of_their_mean_size": 3.8}}}]}